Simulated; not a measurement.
{"formula": "Rb4CaBr6", "space_group": "R-3c", "property": "refractive index and optical absorption", "method": {"name": "r²SCAN+rVV10 by independent particles, moved to HSE06's gap, without excitons, local fields, phonons or spin–orbit coupling", "program": "dft", "known_error": "In our tests on 54 crystals with direct gaps over 1.2 eV, it missed the refractive index measured below the gap by 3% on average, while Abbe numbers were about a quarter too high, and absorption near the edge was often only half the measured."}, "notes": ["The onsets rest on HSE06's gap, which is too narrow in such halides, and leave out excitons, which lower a real edge and so take back part of that error. In our tests on five, that gap lay from 1.5 eV under the measured edge of absorption to 0.3 above it.", "The remaining notes are on the crystal's structure and ground state.", "The gap of a halide in r²SCAN+rVV10 is typically 25 to 35% too narrow, by our tests."], "caution": "Some of these results are doubtful; see the notes after them.", "values": {"refractive_index_at_long_wavelengths": 1.67, "electronic_permittivity": 2.77, "refractive_index_at_589_nm": 1.69, "refractive_index_at_589_nm_by_polarisation": {"across c": 1.69, "along c": 1.7}, "birefringence_at_long_wavelengths": 0.006, "birefringence_at_589_nm": 0.006, "abbe_number": 37, "onset_of_direct_absorption_at_1_per_μm_eV": 5.57, "onset_above_band_gap_eV": 0.03, "onset_of_direct_absorption_at_10_per_μm_eV": 6.41, "direct_absorption_at_589_nm_per_μm": 0, "efficiency_of_an_ideal_solar_cell_0.5_μm_thick_by_direct_absorption_percent": 0.0}, "structure": {"cell": {"a": 13.056, "c": 16.322}, "sites": [["Rb", "6a", 0, 0, 0.25], ["Rb", "18e", 0.3762, 0, 0.25], ["Ca", "6b", 0, 0, 0], ["Br", "36f", 0.0306, 0.1936, 0.3975]], "relaxed_in": "r²SCAN+rVV10", "starting_structure": "a calculated one from the Materials Cloud three-dimensional crystals database, as copied in the data set Massive Atomic Diversity"}, "ground_state": {"method": "r²SCAN+rVV10", "program": "dft", "energy_above_hull_meV_per_atom": 0, "magnetic_order": "none"}, "notes_on_the_results": {"notes": ["Every transition is moved up by 0.63 eV, which makes the least direct gap 5.54 eV, as in HSE06. That is also its band gap.", "The transition across r²SCAN+rVV10's least direct gap, at Γ, is allowed: its Kane energy 2|p|²/m is 4.34 eV, as a mean over polarisations (6.5 across c and 0.00 along c). That is summed over the 2 transitions within about 0.03 eV of the lowest. Another strong transition lies only 0.09 eV higher, and isn't counted.", "Some polarisation reaches 1 per μm at 5.56 eV, and at 5.66 eV all of them do, a spread of 0.11 eV. By axis, it is first reached at 5.56 eV across c and 5.66 eV along c.", "Up to 13 eV, the mean ε₂, smoothed, has a peak of 4.3 at 9.0 eV.", "Spin–orbit coupling, which is left out, narrows the least direct gap by 0.17 eV, and may move the onsets by as much."]}, "run_times": {"this_property": ["HSE06 single point with band energies (22 atoms, 2×2×2 k-mesh, bands at 1 k-point): 16 s on 32 vCPUs (AMD EPYC).", "r²SCAN+rVV10 single point with independent-particle optics, 2 runs (22 atoms, 3×3×3 k-mesh): 54 s (1 k-point for the optics, 82 empty bands) and 9.5 min (146 empty bands) on 4 vCPUs (AMD EPYC).", "Together these used 50 vCPU-minutes."]}}